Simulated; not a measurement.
{"formula": "Mn3N", "space_group": "Amm2", "property": "vacancy", "of": {"defect": "Mn vacancy", "site": ["Mn", "4c", 0.3178, 0, 0.3898], "charge": 0}, "method": {"name": "r²SCAN supercell, relaxed in a fixed cell", "program": "dft", "known_error": "In 25 pure metals the vacancy's energy was 0.3 eV from the measured one on average and up to 1.1 eV off; no alloy or metallic compound was checked, and of magnetic compounds only two oxides, whose O vacancies were 0.3 and 0.9 eV too high."}, "notes": ["It is in an antiferromagnetic supercell of 64 atoms that repeats every 10.0 Å.", "In the compound the chemical potential of Mn is at most its element's, and wherever it is lower, the vacancy costs less by as much.", "An element's sites are numbered in the order in which the structure lists them.", "The remaining notes are on the crystal's structure and ground state.", "r²SCAN can give a metal moments that are too large, or that the real one lacks, and can choose the wrong order.", "r²SCAN's large moments on Mn made several metals' volumes over 5% too large in our tests."], "values": {"formation_energy_with_its_atom_put_in_its_element_eV": 1.91, "the_same_with_no_atom_moved_eV": 2.73, "element_as": "antiferromagnetic δ-Mn (space group Im-3m, lower in r²SCAN than its usual form)", "change_of_net_moment_muB": 3.8}, "structure": {"cell": {"a": 6.872, "b": 2.938, "c": 4.759}, "sites": [["Mn", "2a", 0, 0, 0], ["Mn", "4c", 0.3178, 0, 0.3898], ["N", "2b", 0.5, 0, 0.7201]], "relaxed_in": "r²SCAN", "starting_structure": "a calculated one from the Open Quantum Materials Database"}, "ground_state": {"method": "r²SCAN", "program": "dft", "energy_above_hull_meV_per_atom": 57, "magnetic_order": "antiferromagnetic"}, "notes_on_the_results": {"notes": ["Of the sites that DFT relaxed, the cheapest is Mn2.", "Relaxing moves the nearest atoms: 3 N by 0.11 Å outwards on average.", "A learned potential (PET-OMat) finds the crystal itself ready to distort, which may be its own error, so DFT started from the undistorted crystal. Other minima weren't looked for, and one may be lower. Also relaxed: Mn1, 0.28 eV higher (its largest move is Mn's 0.09 Å). That comparison is only on the relaxation's coarser k-points.", "The remaining notes are on the crystal's structure and ground state.", "The crystal's relaxation began in space group P-6m2 with 4 atoms in the primitive cell, and didn't keep that symmetry."]}, "run_times": {"this_property": ["The learned potential PET-OMat, relaxations of a supercell with a vacancy (63 atoms, 2 defect positions): 1.9 min on 16 vCPUs (AMD EPYC).", "r²SCAN relaxation in a fixed cell, 3 runs (3×3×3 k-mesh, spin-polarised): from 3.0 min (63 atoms, 5 steps) to 9.0 min (63 atoms, 7 steps) on 16 vCPUs (Intel Xeon), summing to 15 min.", "r²SCAN single point, 3 runs (spin-polarised): from 66 s (8 atoms, 1,536 k-points) to 12 min (63 atoms, 192 k-points) on 16 vCPUs, summing to 15 min.", "r²SCAN single point (8 atoms, 216 k-points, spin-polarised): 28 s on 4 vCPUs (Intel Xeon).", "Together these used 8.6 vCPU-hours.", "Its runs, timed or not, include those on the perfect crystal, but not any shared ones behind its element's energy."]}}